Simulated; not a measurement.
{"formula": "CoInTeO6", "space_group": "P312", "property": "electric field gradients and quadrupole couplings", "method": {"name": "r²SCAN+U (U = 2.3 eV on Co)", "program": "dft", "known_error": "In our tests on 74 crystals, none a known magnet or with a U, 83 quadrupole couplings lay typically 10% from the measured ones, but small ones can be far off, and in four salts with nearly degenerate d orbitals Fe's Mössbauer splittings were mostly 1.6 to 3 times too large."}, "notes": ["The gradients are for atoms at rest. Vzz is the tensor's principal value of largest size. A coupling is the size of eQVzz/h, for the isotope's tabulated quadrupole moment Q (Stone, IAEA, INDC(NDS)-0833, 2021).", "Spin–orbit coupling is left out, which can move the gradients at and beside In and Te. In our tests it moved some heavy elements' by next to nothing, and Bi's in Bi₂Se₃ by over half.", "The remaining notes are on the crystal's structure and ground state.", "In a compound of low-spin Fe, Co or Ni without moments, the gap in r²SCAN+U can be too wide as well as too narrow."], "values": {"sites": {"Co": {"Vzz_1e21_V_per_m2": -0.77, "asymmetry": 0.0, "isotope": "59Co", "quadrupole_coupling_size_MHz": 7.81, "highest_NQR_line_MHz": 1.67}, "In": {"Vzz_1e21_V_per_m2": -2.73, "asymmetry": 0.0, "Vzz_axis": "along c", "isotope": "115In", "quadrupole_coupling_size_MHz": 51.0, "highest_NQR_line_MHz": 8.5}, "Te": {"Vzz_1e21_V_per_m2": 4.41, "asymmetry": 0.0}, "O": {"Vzz_1e21_V_per_m2": -12.4, "asymmetry": 0.51, "isotope": "17O", "quadrupole_coupling_size_MHz": 7.68, "highest_NQR_line_MHz": 2.2}}}, "structure": {"cell": {"a": 4.982, "c": 4.623}, "sites": [["Co", "1a", 0, 0, 0], ["In", "1d", "1/3", "2/3", 0.5], ["Te", "1e", "2/3", "1/3", 0], ["O", "6l", 0.3301, 0.0239, 0.7729]], "relaxed_in": "r²SCAN+U (U = 2.3 eV on Co)", "starting_structure": "a guess, made by putting other elements into another crystal's structure, and relaxing or resizing it with learned potentials"}, "ground_state": {"method": "r²SCAN+U", "program": "dft", "energy_above_hull_meV_per_atom": 0, "magnetic_order": "none"}, "notes_on_the_results": {"notes": ["By Löwdin's projections, In's p orbital along the axis of Vzz holds 0.40 electrons, and the two across it 0.37 each on average. These counts move charge from anions to cations, so they compare only between sites with like neighbours, and to about 0.03 electron. In our tests an imbalance of under 0.2 electron followed the gradient poorly."]}, "run_times": {"this_property": ["r²SCAN+U single point with electric field gradients (9 atoms, 8×8×8 k-mesh): 19 s on 4 vCPUs (AMD EPYC).", "r²SCAN+U single point (9 atoms, 8×8×8 k-mesh): 24 s on 4 vCPUs (AMD EPYC).", "Together these used 2.9 vCPU-minutes."]}}